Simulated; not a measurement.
{"material": "amorphous SiO₂/largely crystalline HfO₂ with an oxide layer of 75% Eu and 25% U", "family": "dipole layers between amorphous silica and largely crystalline hafnia", "design": {"dopant": "Eu", "codopant": "U", "share": 25}, "added_cations_1e14_per_cm2": {"Eu": 5.44, "U": 1.81}, "method": "Learned potentials made this structure. NEP89 quenched the two films, and PET-MAD relaxed them, and then, with every mass set to 25 u, melted the middle of the stack at 5000 K, held it at 3200 K for 4.5 ps, cooled it to 1400 K in 9 ps and then to 100 K, and relaxed it. r²SCAN in VASP at 420 eV (PAW, Γ point, dipole correction) then relaxed it for up to 12 steps, towards 0.12 eV/Å. Atoms tagged 0 stayed where the potentials put them, and those tagged 2 moved as one body. A threshold shift is the vacuum step of a blank, which is the same stack with a layer of HfO₂, less this stack's. The learned potential is poor for open 4f shells, so it melted Y in place of Eu, and only the DFT relaxation tells the two apart. There Eu is trivalent, with its 4f electrons held in the core, so their levels are left out of the gap. Our DFT code has no PAW file of Eu, Gd or Yb with 4f in the core, so VASP calculated these cells. The undoped ones are our DFT code's.", "check_against_measurements": "This method missed its check: for six elements, differences between mean shifts were 0.32 V off, where 0.25 was allowed and predicting no change gives 0.44. That supports a large change's direction, and not its size. The other quantities are unchecked. No measured shift was compared for Eu. No measured shift was compared for U.", "limits": "There is no silicon channel, gate metal or fixed charge, and the layer was put at the interface by hand. The potentials have no explicit long-range electrostatics. PET-MAD's energies favour large dipoles more than r²SCAN's do, so it probably exaggerates differences between layers. The slab's free faces can set its gap. The melt's height is fixed by an assumed volume for each oxide, which the added thickness mostly repeats.", "note": "This is one small glass. Its step scatters from glass to glass by 0.6 to 1.2 V, depending on the layer, so only the mean of many is a prediction. A state's shares are of its weight inside VASP's PAW spheres, and another division would give other shares.", "zero_of_the_shifts": "The blank only adds HfO₂ to HfO₂, which should shift nothing, yet its vacuum step lies 0.26 ± 0.05 V from that of the stack with no layer, for an unknown cause. So the zero of these shifts is unsure by about that much, and those from the blank were mostly more negative than the measured ones.", "threshold_shift_of_all_cells_V": {"mean": -0.337, "standard_error": 0.071, "cells": 123, "mean_from_the_stack_with_no_layer": -0.099}, "r2SCAN": {"vacuum_step_hafnia_less_silica_eV": -2.246, "slab_gap_eV": 1.417, "highest_filled_state_shares": {"O": 0.91, "Si": 0.0, "Hf": 0.0, "Eu": 0.08, "U": 0.0}, "lowest_empty_state_shares": {"O": 0.04, "Si": 0.0, "Hf": 0.01, "Eu": 0.01, "U": 0.95}, "threshold_shift_V": 0.405, "largest_force_left_eV_per_angstrom": 0.76, "dopants": {"Eu": {"effective_coordination_number": 5.9, "oxygen_bond_angstrom": 2.346, "share_of_its_oxygens_on_Si": 0.61, "share_of_its_oxygens_on_Hf": 0.39}, "U": {"effective_coordination_number": 4.51, "oxygen_bond_angstrom": 2.048, "share_of_its_oxygens_on_Si": 0.42, "share_of_its_oxygens_on_Hf": 0.33}}, "Si_O_Si_bridges": 39, "oxygens_on_one_Si": 18, "O_O_bonds": 0}, "structure_from_the_learned_potentials": {"cell_angstrom": [10.5, 10.5, 30.0], "elements": "O Si O Si O O Si Si O Si O Si O O O O Si O O O O Si Si O O O Si O O O O O Si O O O O Si O O O O Si O O Si Si Si O O O Si O O Si O O O O O O Si Si O O O O O Si Si Si Si O Hf O O Hf O O O Hf Hf O O O Hf O Hf O Hf O O Hf O O O O Hf O O O O O Hf Hf O O Hf Hf O O Hf Hf O Hf O O Hf O O O O O O O O Hf O Hf O Hf O O O O O O Hf O O O Hf Hf Hf O Eu U O O O O O O Eu O O O U Eu O O Eu Eu Eu O O O", "tags": "00111000011111000101011110011001010101110110101111110011011000000000001111222222211212111121222212111111212122222222212111122221112212121111211111111111111111111111111", "positions_angstrom": [[10.264, 2.8, 5.684], [2.263, 7.018, 7.228], [10.041, 5.946, 11.093], [6.139, 8.275, 17.202], [2.335, 4.072, 13.268], [3.798, 2.827, 8.473], [10.419, 5.594, 7.724], [8.931, 3.667, 6.192], [3.517, 6.931, 6.225], [0.504, 9.714, 15.762], [5.201, 0.316, 11.179], [3.335, 2.787, 10.042], [7.263, 3.792, 11.358], [7.108, 9.425, 10.534], [2.628, 7.058, 8.808], [5.298, 7.05, 8.049], [6.586, 6.3, 8.641], [0.676, 10.478, 17.216], [7.691, 7.498, 8.706], [7.528, 7.017, 11.513], [1.378, 5.684, 7.045], [7.683, 3.626, 15.715], [2.479, 0.928, 13.818], [9.302, 2.53, 10.232], [3.325, 9.201, 10.375], [4.754, 1.205, 6.532], [3.985, 2.627, 6.869], [7.01, 1.559, 9.94], [8.092, 2.02, 15.961], [5.816, 10.239, 8.502], [1.142, 0.468, 6.314], [6.144, 7.976, 18.869], [9.658, 3.0, 8.754], [3.224, 10.471, 12.765], [2.437, 2.69, 6.32], [10.41, 3.76, 12.717], [10.167, 6.987, 8.5], [5.738, 4.526, 11.225], [4.609, 3.424, 10.809], [6.08, 3.424, 15.51], [7.506, 3.908, 5.406], [1.218, 7.854, 10.686], [6.271, 0.136, 9.994], [3.308, 9.922, 7.624], [1.859, 10.455, 15.016], [5.055, 7.336, 6.462], [10.33, 7.2, 10.17], [7.862, 8.053, 10.337], [5.981, 5.571, 10.0], [9.302, 5.7, 18.928], [9.394, 8.486, 10.408], [1.393, 3.257, 12.251], [1.452, 8.335, 6.72], [1.031, 9.946, 8.72], [2.1, 8.549, 9.572], [2.99, 1.252, 10.388], [5.306, 8.948, 6.238], [1.968, 3.438, 10.731], [5.407, 4.972, 12.737], [5.923, 6.235, 5.596], [10.247, 4.506, 8.906], [1.723, 9.815, 7.299], [6.281, 4.722, 6.167], [6.855, 5.044, 7.657], [4.933, 3.802, 6.239], [8.547, 2.899, 7.575], [9.44, 5.187, 6.502], [0.447, 2.175, 8.169], [0.943, 2.064, 6.599], [4.836, 10.209, 7.196], [3.641, 0.038, 11.207], [7.924, 2.29, 11.053], [2.489, 5.581, 18.897], [0.589, 9.599, 19.139], [0.634, 6.571, 24.53], [0.629, 9.013, 24.592], [9.383, 2.625, 24.169], [2.379, 6.62, 22.572], [4.129, 6.57, 24.529], [2.38, 1.373, 22.588], [2.38, 7.866, 24.161], [4.024, 4.117, 18.441], [5.743, 0.175, 19.038], [9.38, 9.345, 22.779], [7.694, 8.056, 20.756], [5.882, 2.625, 24.17], [4.094, 0.252, 20.958], [5.884, 1.601, 20.506], [4.264, 2.286, 17.375], [2.402, 6.875, 20.48], [5.877, 6.624, 22.571], [0.719, 2.884, 15.526], [0.633, 5.208, 23.054], [2.38, 4.091, 22.772], [7.631, 9.013, 24.594], [0.631, 3.77, 24.588], [7.55, 0.27, 20.957], [9.38, 7.869, 24.162], [4.161, 8.013, 20.559], [5.811, 5.082, 19.006], [0.629, 8.143, 16.178], [4.504, 8.549, 17.153], [0.729, 2.832, 20.668], [9.382, 6.987, 20.496], [4.131, 10.46, 23.07], [8.058, 4.604, 16.958], [9.383, 6.621, 22.575], [0.599, 4.356, 19.104], [7.632, 10.461, 23.072], [5.882, 4.096, 22.775], [7.632, 1.328, 24.547], [2.381, 2.623, 24.17], [0.631, 10.46, 23.071], [9.384, 4.091, 22.77], [7.634, 5.207, 23.051], [0.634, 1.326, 24.546], [4.129, 9.011, 24.59], [9.428, 1.764, 20.484], [4.132, 1.325, 24.545], [3.917, 5.008, 16.694], [4.226, 2.755, 20.186], [0.615, 8.064, 20.626], [9.871, 6.222, 14.501], [5.882, 9.349, 22.782], [7.634, 3.77, 24.585], [5.881, 1.377, 22.588], [5.88, 7.867, 24.161], [2.547, 0.34, 18.897], [7.687, 9.512, 19.325], [5.458, 0.397, 15.455], [4.13, 5.207, 23.053], [2.38, 9.346, 22.779], [7.625, 5.486, 20.86], [9.382, 1.372, 22.589], [0.723, 0.28, 20.836], [7.629, 6.573, 24.525], [3.286, 2.021, 14.699], [2.439, 1.701, 20.44], [0.648, 5.509, 20.831], [4.107, 5.555, 20.971], [4.13, 3.768, 24.586], [7.746, 4.252, 19.069], [4.061, 9.42, 19.171], [5.841, 6.608, 20.462], [9.37, 8.3, 18.702], [2.486, 6.815, 16.905], [6.133, 1.358, 16.796], [2.089, 3.04, 18.536], [0.564, 5.369, 17.018], [1.297, 1.677, 12.901], [2.246, 5.876, 14.943], [8.199, 1.536, 12.414], [7.007, 7.19, 16.441], [8.591, 5.451, 12.479], [9.786, 10.213, 14.878], [2.287, 8.267, 18.776], [9.313, 0.291, 19.132], [0.574, 4.74, 14.843], [9.172, 6.804, 16.831], [8.6, 3.968, 14.431], [6.683, 2.484, 18.3], [4.198, 4.265, 14.477], [2.239, 1.602, 16.773], [9.462, 1.704, 14.068], [7.585, 2.807, 20.609], [7.077, 9.654, 17.258], [9.491, 3.124, 18.909]]}, "structure_after_r2SCAN": {"cell_angstrom": [10.5, 10.5, 30.0], "elements": "O Si O Si O O Si Si O Si O Si O O O O Si O O O O Si Si O O O Si O O O O O Si O O O O Si O O O O Si O O Si Si Si O O O Si O O Si O O O O O O Si Si O O O O O Si Si Si Si O Hf O O Hf O O O Hf Hf O O O Hf O Hf O Hf O O Hf O O O O Hf O O O O O Hf Hf O O Hf Hf O O Hf Hf O Hf O O Hf O O O O O O O O Hf O Hf O Hf O O O O O O Hf O O O Hf Hf Hf O Eu U O O O O O O Eu O O O U Eu O O Eu Eu Eu O O O", "tags": "00111000011111000101011110011001010101110110101111110011011000000000001111222222211212111121222212111111212122222222212111122221112212121111211111111111111111111111111", "positions_angstrom": [[10.264, 2.8, 5.684], [2.263, 7.018, 7.228], [9.663, 5.949, 11.066], [6.222, 8.744, 16.877], [2.256, 4.358, 13.034], [3.798, 2.827, 8.473], [10.419, 5.594, 7.724], [8.931, 3.667, 6.192], [3.517, 6.931, 6.225], [0.529, 10.066, 15.571], [5.36, -0.035, 11.144], [3.362, 2.823, 10.024], [7.222, 3.952, 11.367], [7.622, 9.915, 10.129], [2.628, 7.058, 8.808], [5.298, 7.05, 8.049], [6.586, 6.3, 8.641], [0.663, 10.886, 16.984], [7.691, 7.498, 8.706], [7.216, 7.602, 11.411], [1.378, 5.684, 7.045], [7.708, 4.031, 15.55], [2.576, 1.133, 13.659], [9.179, 2.515, 10.193], [3.195, 9.18, 10.445], [4.754, 1.205, 6.532], [3.985, 2.627, 6.869], [6.71, 1.835, 9.969], [8.116, 2.446, 15.889], [5.816, 10.239, 8.502], [1.142, 0.468, 6.314], [6.507, 8.275, 18.461], [9.658, 3.0, 8.754], [3.378, 10.566, 12.776], [2.437, 2.69, 6.32], [10.385, 3.814, 12.592], [10.167, 6.987, 8.5], [5.707, 4.632, 11.196], [4.51, 3.591, 10.898], [6.124, 3.771, 15.249], [7.506, 3.908, 5.406], [1.2, 7.622, 10.693], [6.346, 0.271, 9.906], [3.308, 9.922, 7.624], [1.919, 10.742, 14.885], [5.055, 7.336, 6.462], [10.243, 7.13, 10.173], [7.901, 8.355, 10.174], [5.996, 5.658, 10.007], [9.345, 6.234, 18.628], [9.472, 8.501, 10.42], [1.364, 3.377, 12.104], [1.452, 8.335, 6.72], [1.031, 9.946, 8.72], [2.023, 8.486, 9.611], [3.242, 1.277, 10.441], [5.306, 8.948, 6.238], [1.929, 3.428, 10.579], [5.54, 5.308, 12.662], [5.923, 6.235, 5.596], [10.247, 4.506, 8.906], [1.723, 9.815, 7.299], [6.281, 4.722, 6.167], [6.855, 5.044, 7.657], [4.933, 3.802, 6.239], [8.547, 2.899, 7.575], [9.44, 5.187, 6.502], [0.447, 2.175, 8.169], [0.943, 2.064, 6.599], [4.836, 10.209, 7.196], [3.768, -0.032, 11.207], [7.788, 2.445, 11.017], [2.511, 6.148, 18.567], [0.592, 10.147, 18.909], [0.673, 7.208, 24.193], [0.668, 9.649, 24.254], [9.422, 3.261, 23.832], [2.419, 7.257, 22.234], [4.168, 7.206, 24.191], [2.42, 2.009, 22.25], [2.419, 8.503, 23.823], [4.048, 4.652, 18.204], [5.77, 0.631, 18.746], [9.419, 9.982, 22.441], [7.752, 8.675, 20.503], [5.922, 3.261, 23.832], [4.11, 0.835, 20.632], [5.944, 2.168, 20.156], [4.303, 2.834, 17.113], [2.442, 7.448, 20.149], [5.916, 7.261, 22.234], [0.726, 3.322, 15.3], [0.672, 5.844, 22.716], [2.42, 4.727, 22.435], [7.67, 9.649, 24.256], [0.67, 4.406, 24.251], [7.571, 0.872, 20.624], [9.42, 8.505, 23.825], [4.277, 8.572, 20.147], [5.824, 5.591, 18.765], [0.67, 8.505, 15.972], [4.582, 9.0, 17.016], [0.73, 3.435, 20.359], [9.415, 7.563, 20.176], [4.17, 11.096, 22.732], [7.955, 5.102, 16.731], [9.422, 7.257, 22.237], [0.604, 4.915, 18.778], [7.671, 11.097, 22.735], [5.921, 4.732, 22.437], [7.671, 1.964, 24.209], [2.42, 3.259, 23.832], [0.67, 11.096, 22.733], [9.424, 4.727, 22.433], [7.673, 5.843, 22.714], [0.673, 1.962, 24.209], [4.168, 9.648, 24.253], [9.442, 2.339, 20.172], [4.171, 1.962, 24.208], [3.996, 5.495, 16.435], [4.252, 3.315, 19.911], [0.653, 8.64, 20.363], [9.754, 6.64, 14.262], [5.921, 9.986, 22.445], [7.674, 4.406, 24.247], [5.92, 2.013, 22.25], [5.919, 8.504, 23.823], [2.512, 0.922, 18.631], [7.739, 10.033, 19.026], [5.242, 0.759, 15.433], [4.17, 5.843, 22.716], [2.419, 9.982, 22.442], [7.68, 6.097, 20.541], [9.421, 2.008, 22.251], [0.746, 0.895, 20.555], [7.668, 7.209, 24.187], [3.328, 2.326, 14.452], [2.437, 2.315, 20.14], [0.701, 6.106, 20.494], [4.123, 6.158, 20.641], [4.169, 4.404, 24.248], [7.755, 4.799, 18.815], [4.017, 10.04, 18.882], [5.893, 7.178, 20.129], [9.427, 8.854, 18.441], [2.608, 7.353, 16.569], [6.128, 1.8, 16.609], [2.135, 3.603, 18.294], [0.525, 5.712, 16.65], [1.389, 1.809, 12.732], [2.237, 6.225, 14.634], [7.978, 1.666, 12.381], [6.981, 7.758, 15.886], [8.103, 5.99, 12.514], [9.8, 10.488, 14.685], [2.302, 8.849, 18.516], [9.338, 0.835, 18.862], [0.544, 5.148, 14.498], [9.142, 7.294, 16.507], [8.64, 4.347, 14.281], [6.669, 2.974, 18.159], [4.153, 4.588, 14.291], [2.236, 2.068, 16.53], [9.44, 2.0, 13.867], [7.63, 3.408, 20.371], [7.135, 10.151, 16.964], [9.496, 3.676, 18.608]]}, "run_times": ["melt and quench of 2 cells with the learned potential PET-MAD, 64 runs (167 atoms): 3,577 to 6,317 s each on 4 vCPUs (AMD EPYC, Intel Xeon).", "r²SCAN relaxation in VASP, 128 runs (167 atoms): 1,064 to 16,756 s each on 16 vCPUs (AMD EPYC, Intel Xeon).", "HSE06 single point in VASP, 4 runs (167 atoms): 1,799 to 2,546 s each on 16 vCPUs (AMD EPYC)."]}